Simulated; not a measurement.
{"formula": "V2O3F", "space_group": "Amm2", "property": "magnetic ground state among collinear orders", "method": {"name": "r²SCAN+U (U = 1 eV on V)", "program": "dft", "known_error": "On oxides and halides with a U in our tests, it told rightly whether a magnet has a net moment or is an antiferromagnet in 158 of 184, missed measured ordered moments by 0.3 μB on average, and gave an order to 10 of 11 that really have none. Its competing phases and elements may have used any of our builds. Put on one zero, their energies agreed within 0.13 meV per atom in nine of ten, but about one magnetic run in fifty ended in another state."}, "notes": ["The moments are spins alone, and a site's is that within a sphere whose radius is about 0.4 of its atom's shortest bond.", "A label such as V1 counts that element's sites, in the structure's order.", "In our tests on oxides, the gap in r²SCAN with a U missed measured ones by 0.5 eV on average, and was about as often too wide as too narrow."], "caution": "Some of these results are doubtful; see the notes after them.", "values": {"magnetic_order": "ferromagnetic", "kind_of_order_is_decided_in_this_method": true, "net_moment_μB_per_formula_unit": 3.0, "magnetisation_T": 0.55, "site_moments_μB": {"V1": 0.94, "V2": 0.9, "V3": 1.46, "V4": 0.91, "V5": 1.46, "O1": -0.09, "O2": -0.08, "O3": -0.08, "O4": -0.06, "O5": -0.06}, "list_of_orders": [{"order": "parallel spins", "energy_meV_per_magnetic_atom": 0}, {"order": "spins opposed in none of the V3–V3 pairs at 2.96 Å, half of the V3–V5 pairs at 2.97 Å, none of the V3–V4 pairs at 3.39 Å, half of the V2–V5 pairs at 3.39 Å, none of the V1–V3 pairs at 3.40 Å and half of the V4–V5 pairs at 3.49 Å", "energy_meV_per_magnetic_atom": 8.2}, {"order": "spins opposed in all of the V3–V3 pairs at 2.96 Å, half of the V3–V5 pairs at 2.97 Å, half of the V3–V4 pairs at 3.39 Å, none of the V2–V5 pairs at 3.39 Å, half of the V1–V3 pairs at 3.40 Å and none of the V4–V5 pairs at 3.49 Å", "energy_meV_per_magnetic_atom": 10.5}]}, "structure": {"cell": {"a": 11.881, "b": 6.284, "c": 6.785}, "sites": [["V", "2a", 0, 0, 0], ["V", "2b", 0.5, 0, 0.094], ["V", "4c", 0.1246, 0, 0.5487], ["V", "4c", 0.2504, 0, 0.9967], ["V", "4c", 0.3746, 0, 0.5434], ["O", "2a", 0, 0, 0.741], ["O", "2b", 0.5, 0, 0.3487], ["O", "4c", 0.2491, 0, 0.7399], ["O", "8f", 0.1254, 0.194, 0.0417], ["O", "8f", 0.3753, 0.1936, 0.0445], ["F", "2a", 0, 0, 0.3445], ["F", "2b", 0.5, 0, 0.7401], ["F", "4c", 0.2508, 0, 0.3458]], "relaxed_in": "r²SCAN+U (U = 1 eV on V)", "starting_structure": "a calculated one from the Materials Project"}, "ground_state": {"method": "r²SCAN+U", "program": "dft", "energy_above_hull_meV_per_atom": 3}, "notes_on_the_results": {"notes": ["By their coarse meshes of k-points, the list's energies can be several meV off.", "This is the lowest state found from 46 collinear starts. The list's distances and energies, per V, are from rougher runs with fewer k-points, on the structure relaxed from parallel spins. With the two compared states relaxed and with the full k-points, the best other state lies 4.4 meV per V higher. The list leaves out further states, from +17.3 up.", "The electrons with a U may settle in several states, and this is the lowest that a search found in this cell."]}}